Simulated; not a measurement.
{"formula": "MnTiF6·6H2O", "space_group": "R-3", "property": "refractive index and optical absorption", "method": {"name": "r²SCAN+U+rVV10 by independent particles, moved to HSE06's gap, without excitons, local fields, phonons or spin–orbit coupling", "program": "dft", "known_error": "We have no test on magnets, and in our tests on 54 other crystals with direct gaps over 1.2 eV, it missed the refractive index measured below the gap by 3% on average."}, "notes": ["In a magnet one shift for all transitions is crude, and those within an ion's own shell, which colour many such crystals, are missing.", "The onsets share the error of HSE06's gap. In our tests on 44 magnetic insulators of 3d metals, HSE06 missed the measured gap, mostly an edge of absorption, by 0.7 eV on average, and was usually too wide.", "Coordinates of k are in the reciprocal axes of the conventional cell.", "The remaining notes are on the crystal's structure and ground state.", "In our tests on oxides of divalent Mn or Ni, the gap in r²SCAN with a U was mostly too narrow, by up to 1.8 eV.", "r²SCAN+U+rVV10 can choose the wrong magnetic order, or give one to a crystal that really has none."], "caution": "The crystal's structure or ground state is in some doubt; see the notes after the results.", "values": {"refractive_index_at_long_wavelengths": 1.46, "electronic_permittivity": 2.14, "refractive_index_at_589_nm": 1.48, "refractive_index_at_589_nm_by_polarisation": {"across c": 1.47, "along c": 1.48}, "birefringence_at_long_wavelengths": 0.013, "birefringence_at_589_nm": 0.012, "abbe_number": 39, "onset_of_direct_absorption_at_1_per_μm_eV": 3.19, "onset_above_band_gap_eV": 0.01, "onset_of_direct_absorption_at_10_per_μm_eV": 7.3, "direct_absorption_at_589_nm_per_μm": 0, "efficiency_of_an_ideal_solar_cell_0.5_μm_thick_by_direct_absorption_percent": 0.8}, "structure": {"cell": {"a": 9.576, "c": 9.806}, "sites": [["Mn", "3a", 0, 0, 0], ["Ti", "3b", 0, 0, 0.5], ["O", "18f", -0.0007, 0.1855, 0.1259], ["H", "18f", -0.0356, 0.1658, 0.2205], ["H", "18f", 0.0376, 0.4587, 0.7835], ["F", "18f", 0.0942, 0.9091, 0.6097]], "relaxed_in": "r²SCAN+U+rVV10 (U = 1.7 eV on Mn and 1.4 eV on Ti)", "starting_structure": "a measured one from the Crystallography Open Database"}, "ground_state": {"method": "r²SCAN+U+rVV10", "program": "dft", "energy_above_hull_meV_per_atom": 0, "magnetic_order": "ferromagnetic", "kind_of_order_is_decided_in_this_method": false}, "notes_on_the_results": {"notes": ["Every transition is moved up by 1.17 eV, which makes the least direct gap 3.18 eV, as in HSE06. That is also its band gap.", "The transition across r²SCAN+U+rVV10's least direct gap, at the zone-boundary point k = (0, 1, 0.5), is weak: its Kane energy 2|p|²/m is 0.02 eV, as a mean over polarisations (0.03 across c and 0.00 along c). That is summed over the 2 transitions within about 0.03 eV of the lowest. No transition at that point up to 3.0 eV higher has a mean Kane energy of 1 eV.", "The polarisations' onsets lie close together: their spread, from where one reaches 1 per μm to where all do, is 0.02 eV.", "Up to 10 eV, the mean ε₂, smoothed by 0.1 eV, has peaks of 0.18 at 6.1 eV, 4.1 at 7.5 eV, 0.80 at 8.2 eV and 3.4 at 9.9 eV.", "Sunlight (AM1.5G) offers 1.1 mA/cm² above the band gap of 3.18 eV, of which a film 500 nm thick on a mirror, with no reflection at its front, absorbs 0.3. With only the radiative loss of a perfect absorber with that gap, a film's efficiency would be 0.8%.", "The remaining notes are on the crystal's structure and ground state.", "The crystal's relaxation moved far from the starting structure.", "Its volume ends 5% smaller than in the measured structure from which it began. The calculation leaves out thermal and zero-point expansion.", "The magnetic order is undecided, since the lowest states are too close to rank with confidence."]}, "run_times": {"this_property": ["HSE06 single point with band energies (26 atoms, 54 k-points, bands at 2 k-points, spin-polarised): 80 s on 16 vCPUs (Intel Xeon).", "r²SCAN+U+rVV10 single point with independent-particle optics (26 atoms, 160 k-points, 135 bands, k·p interpolation between the k-points, spin-polarised): 34 s on 16 vCPUs (AMD EPYC).", "r²SCAN+U+rVV10 single point with independent-particle optics (26 atoms, 160 k-points, 1 k-point for the optics, 45 empty bands, spin-polarised): 28 s on 16 vCPUs (AMD EPYC).", "Together these used 38 vCPU-minutes."]}}